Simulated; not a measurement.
{"formula": "YPdAs", "space_group": "Pnma", "property": "Seebeck coefficient against doping and temperature", "of": {"carriers": "electrons"}, "method": {"name": "Boltzmann equation at a constant relaxation time, on r²SCAN's bands with spin–orbit coupling", "program": "The DFT code and BoltzTraP2 26.3.1", "known_error": "In our tests on six undoped semimetals at 300 K, it had the wrong sign in four, and missed the measured coefficients by 9 to 177 μV/K. In later tests with the DFT code on ScAs and WSi₂, whose bands overlap by over 1 eV, it had the right signs, and missed their small coefficients by up to 7 μV/K. In our tests on 18 doped crystals with gaps under 1 eV in r²SCAN, it missed 76 measured coefficients by 24 μV/K in the median, and nine in ten by under 100."}, "notes": ["BoltzTraP2 interpolated the bands from 546 k-points that symmetry leaves distinct, and misses further points near the edges by about 1 meV.", "Each mass is that of one parabolic band with as many electrons and the same conductivity or Seebeck coefficient. Those are of the electrons alone, and count the undoped crystal's own among them.", "The values without an axis are for grains of all orientations side by side.", "While one sign of carrier conducts, the coefficient depends on how the relaxation time changes with energy, and not on its length. The second set of values has scattering in proportion to the density of states, which in doped crystals missed measurements by more, nearly always falling short, and sometimes had the wrong sign.", "Doping only moves the Fermi level in the static crystal's bands, which is crude at 10²¹ per cm³. Phonon drag and polarons are left out, and whether the crystal can be so doped or so heated isn't calculated."], "caution": "Some of these results are doubtful; see the notes after them.", "values": {"net_doping_per_cm3": [1e+18, 1e+19, 1e+20, 1e+21], "seebeck_coefficient_microvolt_per_K": {"300 K": [-1, -72, -128, -49], "600 K": [-11, -25, -127, -90], "900 K": [-20, -26, -82, -119]}, "seebeck_coefficient_with_scattering_by_density_of_states_microvolt_per_K": {"300 K": [34, 16, 6, -22], "600 K": [61, 59, 37, -21], "900 K": [65, 65, 62, -1]}, "seebeck_coefficient_by_axis_microvolt_per_K": {"a": {"300 K": [0, -82, -168, -56], "600 K": [-61, -79, -178, -104], "900 K": [-74, -82, -142, -138]}, "b": {"300 K": [24, -47, -115, -43], "600 K": [21, 9, -93, -81], "900 K": [12, 7, -42, -103]}, "c": {"300 K": [-61, -122, -135, -53], "600 K": [-63, -79, -164, -96], "900 K": [-66, -73, -130, -129]}}, "conductivity_over_relaxation_time_1e18_per_ohm_m_s": {"300 K": [2.9, 3.1, 9.6, 50], "600 K": [7.8, 7.8, 9.9, 46], "900 K": [13, 13, 14, 42]}, "conductivity_over_relaxation_time_by_axis_1e18_per_ohm_m_s": {"a": {"300 K": [0.82, 0.84, 3.1, 24], "600 K": [2.4, 2.5, 3.6, 22], "900 K": [4.3, 4.4, 5.1, 20]}, "b": {"300 K": [5.6, 5.7, 16, 70], "600 K": [15, 14, 16, 64], "900 K": [23, 23, 23, 57]}, "c": {"300 K": [2.3, 2.7, 9.8, 57], "600 K": [6.5, 6.6, 9.8, 53], "900 K": [11, 11, 13, 48]}}, "undoped_seebeck_coefficient_microvolt_per_K": {"300 K": 7, "600 K": -9, "900 K": -19}, "undoped_seebeck_coefficient_with_scattering_by_density_of_states_microvolt_per_K": {"300 K": 36, "600 K": 61, "900 K": 65}, "undoped_seebeck_coefficient_by_axis_microvolt_per_K": {"a": {"300 K": 8, "600 K": -59, "900 K": -73}, "b": {"300 K": 31, "600 K": 22, "900 K": 12}, "c": {"300 K": -51, "600 K": -61, "900 K": -65}}, "undoped_conductivity_over_relaxation_time_1e18_per_ohm_m_s": {"300 K": 2.9, "600 K": 7.8, "900 K": 13}, "undoped_conductivity_over_relaxation_time_by_axis_1e18_per_ohm_m_s": {"a": {"300 K": 0.83, "600 K": 2.4, "900 K": 4.3}, "b": {"300 K": 5.7, "600 K": 15, "900 K": 23}, "c": {"300 K": 2.3, "600 K": 6.4, "900 K": 11}}, "undoped_carriers_of_each_sign_per_cm3": {"300 K": 8.3e+18, "600 K": 4e+19, "900 K": 8.8e+19}, "fermi_level_above_the_conduction_band_bottom_eV": {"300 K": [-0.01, 0.0, 0.07, 0.21], "600 K": [-0.04, -0.03, 0.02, 0.19], "900 K": [-0.07, -0.07, -0.02, 0.17]}, "conductivity_mass_in_electron_masses": {"300 K": [0.19, 0.2, 0.3, 0.56], "600 K": [0.37, 0.38, 0.41, 0.61], "900 K": [0.51, 0.51, 0.53, 0.69]}, "seebeck_mass_in_electron_masses": {"300 K": [0.77, 0.8, 1.1, 1.6], "600 K": [1.3, 1.3, 1.4, 1.6], "900 K": [1.5, 1.5, 1.5, 1.6]}, "highest_power_factor_over_relaxation_time_1e10_W_per_m_K2_s": {"300 K": 18, "600 K": 42, "900 K": 59}, "doping_at_that_power_factor_per_cm3": {"300 K": 3e+20, "600 K": 6e+20, "900 K": 1e+21}, "seebeck_coefficient_at_that_power_factor_microvolt_per_K": {"300 K": -96, "600 K": -118, "900 K": -120}, "with_a_coefficient_of_at_least_100_microvolt_per_K": {"highest_power_factor_over_relaxation_time_1e10_W_per_m_K2_s": {"300 K": 18}, "doping_at_that_power_factor_per_cm3": {"300 K": 2e+20}, "seebeck_coefficient_at_that_power_factor_microvolt_per_K": {"300 K": -101}}, "gap_of_these_bands_eV": 0.0}, "structure": {"cell": {"a": 7.071, "b": 4.122, "c": 7.917}, "sites": [["Y", "4c", 0.0307, 0.25, 0.1923], ["Pd", "4c", 0.1445, 0.25, 0.5627], ["As", "4c", 0.2488, 0.25, 0.8802]], "relaxed_in": "r²SCAN", "starting_structure": "a calculated one from the Alexandria database"}, "ground_state": {"method": "r²SCAN", "program": "dft", "energy_above_hull_meV_per_atom": 0, "magnetic_order": "none"}, "notes_on_the_results": {"notes": ["The undoped crystal's own electrons and holes change the coefficient by 10 μV/K or more up to 10¹⁹ per cm³ at 300 K, up to 10²⁰ at 600 K and up to 10²⁰ at 900 K, and the second set's often at heavier doping and lower temperature too. Those values hang on the gap, and on giving electrons and holes the same relaxation time. r²SCAN can close a real gap. HSE06 gives these bands a gap of 0.02 eV.", "The bands have next to no gap or overlap, against a gap or overlap of under 0.05 eV without spin–orbit coupling. A narrow gap or an overlap can change much with the method, and these results with it.", "Within 0.3 eV of their bottom, the conduction bands have minima at a point near k = (0.18, 0, 0.19) (2 valleys), at a point near k = (0.28, 0, 0) (2 valleys, 0.05 eV higher), at the zone-boundary point k = (0, 0.5, 0.5) (one valley, shared by 2 bands, 0.07 eV higher) and at the zone-boundary point k = (0.5, 0, 0.5) (one valley, 0.14 eV higher). Here k is in the reciprocal axes of the conventional cell. Valleys with a barrier of under 15 meV between them count as one.", "If the real crystal has a gap, even HSE06 may leave it too narrow or closed, since the structure was relaxed without one, which can move the bonds that set it.", "The undoped values hang on the gap, and the coefficient above all on the assumption that electrons and holes have the same relaxation time. At 600 and 900 K the two sets disagree even in its sign, so the bands alone don't settle it.", "The highest power factor is sought among the dopings of 10¹⁷ to 10²¹ per cm³ that give the coefficient the carriers' own sign, and leave the Fermi level within 0.5 eV of the gap. At 300 K its coefficient is under 100 μV/K in size, so the carriers' own conduction of heat would leave a poor thermoelectric.", "The remaining notes are on the crystal's structure and ground state.", "The ground state's bands, in r²SCAN, touch or overlap only slightly, and that functional can close a real gap."]}, "run_times": {"this_property": ["r²SCAN+SOC single point with band energies, 5 runs (12 atoms, 224 k-points): from 36 s (bands at 40 k-points) to 72 s (bands at 172 k-points) on 16 vCPUs (AMD EPYC), summing to 4.7 min.", "BoltzTraP2, band interpolation and Boltzmann transport (12 atoms, 9 bands, 546 irreducible k-points): 15 s on 4 vCPUs (AMD EPYC).", "BoltzTraP2, band interpolation and search for valleys (12 atoms, 9 bands, 546 irreducible k-points): 11 s on 4 vCPUs (AMD EPYC).", "Together these used 77 vCPU-minutes."]}}